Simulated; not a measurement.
{"material": "amorphous SiO₂/largely crystalline HfO₂ with an oxide layer of 50% Lu and 50% Pm", "family": "dipole layers between amorphous silica and largely crystalline hafnia", "design": {"dopant": "Lu", "codopant": "Pm", "share": 50}, "added_cations_1e14_per_cm2": {"Lu": 3.63, "Pm": 3.63}, "method": "Learned potentials made this structure. NEP89 quenched the two films, and PET-MAD relaxed them, and then, with every mass set to 25 u, melted the middle of the stack at 5000 K, held it at 3200 K for 4.5 ps, cooled it to 1400 K in 9 ps and then to 100 K, and relaxed it. r²SCAN in our DFT code at 500 eV (PAW, Γ point, dipole correction) then relaxed it for up to 12 steps, towards 0.12 eV/Å. Atoms tagged 0 stayed where the potentials put them, and those tagged 2 moved as one body. The undoped stacks' and crystalline oxides' values were calculated beforehand in our DFT code, with the same PAW files. A threshold shift is the vacuum step of a blank, which is the same stack with a layer of HfO₂, less this stack's. The learned potential is poor for open 4f shells, so it melted La in place of Pm, and only the DFT relaxation tells the two apart. There Pm is trivalent, with its 4f electrons held in the core, so their levels are left out of the gap.", "check_against_measurements": "This method missed its check: for six elements, differences between mean shifts were 0.32 V off, where 0.25 was allowed and predicting no change gives 0.44. That supports a large change's direction, and not its size. The other quantities are unchecked. No measured shift was compared for Lu. No measured shift was compared for Pm.", "limits": "There is no silicon channel, gate metal or fixed charge, and the layer was put at the interface by hand. The potentials have no explicit long-range electrostatics. PET-MAD's energies favour large dipoles more than r²SCAN's do, so it probably exaggerates differences between layers. The slab's free faces can set its gap. The melt's height is fixed by an assumed volume for each oxide, which the added thickness mostly repeats.", "note": "This is one small glass. Its step scatters from glass to glass by 0.6 to 1.2 V, depending on the layer, so only the mean of many is a prediction. A state's shares are as our DFT code divides it among the atoms, and another division would give other shares.", "caution": "Some of these results are doubtful; see the notes after them.", "zero_of_the_shifts": "The blank only adds HfO₂ to HfO₂, which should shift nothing, yet its vacuum step lies 0.26 ± 0.05 V from that of the stack with no layer, for an unknown cause. So the zero of these shifts is unsure by about that much, and those from the blank were mostly more negative than the measured ones.", "threshold_shift_of_all_cells_V": {"mean": -0.48, "standard_error": 0.073, "cells": 127, "mean_from_the_stack_with_no_layer": -0.215}, "r2SCAN": {"vacuum_step_hafnia_less_silica_eV": 0.54, "slab_gap_eV": 3.563, "highest_filled_state_shares": {"Si": 0.0, "O": 0.95, "Hf": 0.05, "Pm": 0.0, "Lu": 0.0}, "lowest_empty_state_shares": {"Si": 0.14, "O": 0.64, "Hf": 0.01, "Pm": 0.1, "Lu": 0.12}, "threshold_shift_V": -2.068, "largest_force_left_eV_per_angstrom": 0.109, "dopants": {"Lu": {"effective_coordination_number": 5.47, "oxygen_bond_angstrom": 2.198, "share_of_its_oxygens_on_Si": 0.47, "share_of_its_oxygens_on_Hf": 0.59}, "Pm": {"effective_coordination_number": 4.88, "oxygen_bond_angstrom": 2.339, "share_of_its_oxygens_on_Si": 0.5, "share_of_its_oxygens_on_Hf": 0.45}}, "Si_O_Si_bridges": 43, "oxygens_on_one_Si": 10, "O_O_bonds": 0}, "structure_from_the_learned_potentials": {"cell_angstrom": [10.5, 10.5, 29.0], "elements": "Si O O O O O O O O O Si O Si O O Si Si Si O O O O Si O O O O O Si O O Si O O O Si Si O O O O O O O O Si O Si O O Si Si Si O Si Si Si Si O O Si O O Si O O O Si O O Si O O O Hf Hf Hf O O Hf Hf O O O O Hf O O O Hf O O Hf O O O Hf O O Hf Hf Hf O Hf O O O O Hf O Hf O O O Hf Hf O O O O Hf O Hf O Hf O O O O Hf O O O O O O O Hf O O O O Hf Hf Pm Lu O Pm O O Lu Lu O O Lu Pm O O O O O O O Pm", "tags": "10111111100010110000100100100100111111000100100010111111100011001100011121121111111122221112121212122121122122222111212221212212122211211121122211111111111111111111", "positions_angstrom": [[6.21, 4.599, 11.973], [1.604, 3.578, 8.524], [8.918, 1.625, 9.613], [0.432, 2.887, 10.835], [7.761, 5.167, 11.677], [8.067, 9.679, 9.75], [7.215, 10.411, 12.206], [5.485, 5.15, 10.613], [5.474, 9.421, 10.552], [5.848, 6.997, 8.887], [1.526, 3.075, 6.991], [8.261, 9.441, 5.26], [8.153, 0.853, 13.179], [1.726, 1.472, 6.925], [9.747, 6.993, 11.876], [0.449, 8.106, 11.747], [8.939, 3.014, 5.906], [4.393, 4.19, 6.933], [9.164, 0.213, 7.383], [5.529, 4.785, 5.874], [4.639, 1.321, 10.061], [5.599, 0.946, 6.088], [9.341, 0.075, 5.765], [0.37, 9.317, 12.759], [7.541, 5.536, 7.444], [2.897, 3.779, 6.327], [3.845, 1.314, 12.576], [0.413, 10.182, 5.503], [8.28, 0.438, 8.703], [1.876, 7.358, 12.163], [4.138, 5.215, 8.166], [7.196, 8.347, 5.892], [1.501, 5.226, 10.593], [7.296, 7.856, 11.568], [0.63, 0.448, 9.995], [10.106, 1.516, 10.703], [1.402, 9.638, 9.405], [6.105, 4.905, 13.552], [1.435, 9.415, 7.743], [3.192, 10.084, 5.855], [8.231, 4.339, 5.202], [9.467, 1.272, 12.205], [5.116, 2.912, 7.628], [6.744, 0.899, 8.418], [8.439, 6.68, 9.585], [7.1, 5.345, 5.884], [7.702, 2.66, 6.929], [7.386, 6.855, 8.388], [2.93, 9.759, 10.062], [7.171, 6.848, 5.204], [1.654, 3.686, 10.134], [4.739, 5.989, 9.465], [3.692, 10.339, 15.527], [5.6, 3.042, 11.87], [4.424, 10.303, 9.641], [8.32, 6.618, 11.199], [7.072, 9.353, 10.998], [1.708, 10.411, 6.487], [7.702, 8.119, 7.421], [9.097, 1.572, 5.114], [4.25, 2.253, 11.331], [3.436, 5.347, 12.486], [4.488, 10.1, 8.084], [6.295, 1.896, 7.226], [0.656, 8.41, 10.138], [4.868, 7.753, 13.968], [5.653, 8.899, 5.91], [4.717, 10.113, 6.475], [10.487, 3.394, 6.417], [3.066, 3.166, 10.719], [2.613, 6.098, 11.392], [3.557, 6.802, 10.229], [4.634, 5.973, 23.886], [5.442, 6.118, 16.236], [5.048, 5.969, 18.373], [6.073, 9.476, 22.359], [10.396, 2.443, 17.77], [3.557, 5.803, 19.86], [1.248, 4.259, 18.031], [7.635, 4.316, 19.823], [2.412, 7.663, 19.742], [9.618, 6.021, 16.644], [6.431, 2.656, 20.036], [0.925, 2.571, 15.97], [2.193, 5.975, 23.835], [0.823, 2.475, 22.354], [9.885, 9.475, 23.886], [4.958, 0.726, 22.068], [9.327, 3.848, 18.842], [5.231, 2.576, 18.422], [6.526, 9.901, 17.102], [10.207, 7.725, 22.071], [5.047, 9.387, 18.585], [4.959, 7.724, 22.072], [9.021, 8.571, 18.811], [10.209, 4.226, 22.07], [0.041, 9.672, 18.292], [2.193, 2.476, 23.827], [8.769, 6.086, 19.804], [8.739, 4.224, 23.463], [6.076, 2.475, 22.364], [10.278, 5.784, 18.544], [9.885, 5.974, 23.885], [7.549, 7.772, 19.756], [4.002, 9.227, 16.635], [4.958, 4.224, 22.071], [2.234, 0.723, 21.872], [3.9, 7.635, 18.367], [0.824, 5.976, 22.36], [2.193, 9.479, 23.832], [3.486, 4.223, 23.46], [7.444, 2.478, 23.842], [7.486, 4.22, 21.879], [3.683, 2.595, 19.939], [2.405, 4.141, 19.783], [2.553, 3.702, 16.255], [7.486, 0.73, 21.879], [1.101, 2.493, 20.209], [7.485, 7.725, 21.878], [4.634, 9.474, 23.883], [3.487, 0.723, 23.457], [1.05, 7.527, 18.111], [6.073, 5.974, 22.361], [6.373, 7.572, 18.118], [3.488, 7.723, 23.461], [7.443, 9.478, 23.832], [6.275, 9.318, 20.194], [2.236, 4.226, 21.873], [3.478, 9.47, 19.963], [8.738, 7.724, 23.462], [9.887, 2.474, 23.883], [10.207, 0.724, 22.068], [2.31, 5.582, 15.602], [4.366, 0.788, 18.442], [4.634, 2.472, 23.886], [3.884, 4.065, 17.849], [1.367, 0.868, 18.181], [2.588, 0.833, 19.786], [7.444, 5.976, 23.834], [1.007, 9.445, 20.118], [1.046, 5.928, 20.215], [2.236, 7.724, 21.877], [0.823, 9.475, 22.358], [8.739, 0.724, 23.462], [0.65, 0.511, 14.574], [5.117, 2.051, 14.325], [8.882, 2.793, 16.4], [0.799, 7.324, 15.72], [3.98, 3.684, 14.901], [2.54, 9.623, 14.57], [7.772, 0.899, 16.342], [4.245, 5.725, 14.396], [9.274, 0.752, 17.947], [8.775, 0.095, 14.477], [5.78, 8.279, 15.861], [3.86, 9.186, 12.699], [6.102, 2.336, 16.491], [5.074, 10.346, 14.598], [6.551, 4.43, 18.102], [6.257, 5.947, 20.18], [3.306, 1.372, 15.741], [0.261, 9.463, 16.265], [7.274, 2.011, 13.87], [7.46, 4.409, 15.929]]}, "structure_after_r2SCAN": {"cell_angstrom": [10.5, 10.5, 29.0], "elements": "Si O O O O O O O O O Si O Si O O Si Si Si O O O O Si O O O O O Si O O Si O O O Si Si O O O O O O O O Si O Si O O Si Si Si O Si Si Si Si O O Si O O Si O O O Si O O Si O O O Hf Hf Hf O O Hf Hf O O O O Hf O O O Hf O O Hf O O O Hf O O Hf Hf Hf O Hf O O O O Hf O Hf O O O Hf Hf O O O O Hf O Hf O Hf O O O O Hf O O O O O O O Hf O O O O Hf Hf Pm Lu O Pm O O Lu Lu O O Lu Pm O O O O O O O Pm", "tags": "10111111100010110000100100100100111111000100100010111111100011001100011121121111111122221112121212122121122122222111212221212212122211211121122211111111111111111111", "positions_angstrom": [[6.179, 4.519, 11.925], [1.604, 3.578, 8.524], [8.927, 1.619, 9.598], [0.394, 2.92, 10.807], [7.72, 5.142, 11.651], [8.054, 9.65, 9.704], [7.214, 10.458, 12.105], [5.462, 5.138, 10.588], [5.448, 9.426, 10.548], [5.848, 6.997, 8.887], [1.526, 3.075, 6.991], [8.261, 9.441, 5.26], [8.15, 0.87, 13.098], [1.726, 1.472, 6.925], [9.735, 6.922, 11.849], [0.383, 8.089, 11.67], [8.939, 3.014, 5.906], [4.393, 4.19, 6.933], [9.164, 0.213, 7.383], [5.529, 4.785, 5.874], [4.567, 1.338, 9.909], [5.599, 0.946, 6.088], [9.341, 0.075, 5.765], [0.213, 9.328, 12.609], [7.541, 5.536, 7.444], [2.897, 3.779, 6.327], [3.842, 1.151, 12.39], [0.413, 10.182, 5.503], [8.28, 0.438, 8.703], [1.84, 7.395, 12.072], [4.138, 5.215, 8.166], [7.196, 8.347, 5.892], [1.447, 5.268, 10.481], [7.295, 7.856, 11.538], [0.658, 0.466, 9.978], [10.118, 1.524, 10.688], [1.381, 9.626, 9.399], [6.049, 4.745, 13.508], [1.435, 9.415, 7.743], [3.192, 10.084, 5.855], [8.231, 4.339, 5.202], [9.487, 1.285, 12.179], [5.116, 2.912, 7.628], [6.744, 0.899, 8.418], [8.439, 6.66, 9.572], [7.1, 5.345, 5.884], [7.702, 2.66, 6.929], [7.386, 6.855, 8.388], [2.91, 9.703, 10.059], [7.171, 6.848, 5.204], [1.624, 3.704, 10.126], [4.731, 5.998, 9.46], [3.638, 10.144, 15.322], [5.568, 2.975, 11.741], [4.388, 10.288, 9.636], [8.291, 6.588, 11.185], [7.06, 9.352, 10.96], [1.708, 10.411, 6.487], [7.702, 8.119, 7.421], [9.097, 1.572, 5.114], [4.205, 2.199, 11.231], [3.35, 5.294, 12.332], [4.488, 10.1, 8.084], [6.295, 1.896, 7.226], [0.586, 8.39, 10.059], [4.788, 7.539, 13.756], [5.653, 8.899, 5.91], [4.717, 10.113, 6.475], [10.487, 3.394, 6.417], [3.016, 3.154, 10.708], [2.554, 6.127, 11.293], [3.543, 6.84, 10.176], [4.41, 5.628, 23.587], [5.343, 5.835, 16.019], [4.867, 5.664, 18.111], [5.849, 9.131, 22.061], [10.284, 2.118, 17.638], [3.356, 5.474, 19.575], [1.061, 3.953, 17.737], [7.439, 3.982, 19.55], [2.218, 7.324, 19.458], [9.307, 5.641, 16.381], [6.217, 2.327, 19.739], [0.773, 2.212, 15.751], [1.968, 5.63, 23.536], [0.598, 2.13, 22.055], [9.66, 9.13, 23.587], [4.734, 0.381, 21.769], [9.198, 3.517, 18.724], [5.027, 2.268, 18.143], [6.406, 9.644, 16.888], [9.983, 7.38, 21.773], [4.864, 9.061, 18.337], [4.735, 7.379, 21.774], [8.852, 8.182, 18.498], [9.984, 3.881, 21.771], [-0.131, 9.303, 18.008], [1.968, 2.131, 23.529], [8.547, 5.756, 19.55], [8.514, 3.879, 23.164], [5.851, 2.13, 22.066], [10.049, 5.433, 18.322], [9.66, 5.63, 23.587], [7.361, 7.452, 19.48], [3.926, 8.948, 16.349], [4.734, 3.879, 21.773], [2.01, 0.378, 21.574], [3.695, 7.315, 18.077], [0.599, 5.631, 22.061], [1.968, 9.134, 23.534], [3.262, 3.878, 23.161], [7.219, 2.133, 23.543], [7.262, 3.876, 21.58], [3.473, 2.286, 19.643], [2.209, 3.827, 19.498], [2.382, 3.385, 15.966], [7.262, 0.385, 21.58], [0.878, 2.144, 19.835], [7.261, 7.38, 21.579], [4.409, 9.129, 23.585], [3.262, 0.378, 23.159], [0.852, 7.123, 17.808], [5.848, 5.629, 22.063], [6.175, 7.296, 17.853], [3.263, 7.378, 23.162], [7.219, 9.133, 23.534], [6.093, 8.99, 19.922], [2.012, 3.882, 21.575], [3.291, 9.126, 19.698], [8.513, 7.379, 23.163], [9.662, 2.129, 23.584], [9.983, 0.379, 21.769], [2.128, 5.314, 15.367], [4.21, 0.464, 18.209], [4.409, 2.127, 23.588], [3.705, 3.767, 17.545], [1.245, 0.468, 17.879], [2.429, 0.489, 19.5], [7.219, 5.631, 23.536], [0.808, 9.056, 19.82], [0.834, 5.59, 19.927], [2.011, 7.38, 21.579], [0.599, 9.13, 22.059], [8.514, 0.38, 23.164], [0.533, 0.184, 14.538], [5.065, 1.882, 14.168], [8.74, 2.554, 16.346], [0.517, 6.865, 15.571], [3.739, 3.437, 14.531], [2.486, 9.529, 14.306], [7.653, 0.672, 16.207], [4.085, 5.536, 14.276], [9.156, 0.407, 17.746], [8.688, 0.012, 14.36], [5.748, 8.007, 15.642], [3.831, 9.068, 12.574], [5.95, 2.082, 16.238], [5.006, 10.176, 14.366], [6.386, 4.126, 17.828], [6.047, 5.631, 19.888], [3.272, 1.169, 15.638], [0.108, 9.044, 15.986], [7.269, 2.044, 13.747], [7.329, 4.129, 15.721]]}, "notes_on_the_results": {"known_limit": "Where our DFT code holds a lanthanide's 4f shell in the core, it uses pslibrary's PAW files with an added f projector. That projector was set by agreement with VASP, so a repeat in VASP isn't wholly independent. "}, "run_times": ["melt and quench of 2 cells with the learned potential PET-MAD, 64 runs (164 atoms): 2,799 to 5,466 s each on 4 vCPUs (AMD EPYC, Intel Xeon).", "r²SCAN relaxation in our DFT code, 128 runs (164 atoms): 192 to 1,588 s each on 16 vCPUs (AMD EPYC, Intel Xeon).", "HSE06 single point in our DFT code, 4 runs (164 atoms): 889 to 1,066 s each on 16 vCPUs (Intel Xeon)."]}